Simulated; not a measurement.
{"material": "amorphous Al₇₅La₂₅ oxynitride with 11% N", "family": "amorphous high-κ oxides", "design": {"base": "Al", "second": "La", "second_percent": 25, "third": null, "third_percent": 0, "fourth": null, "fourth_percent": 0, "nitrogen": 11}, "nominal_atomic_percent": {"Al": 30.97, "La": 10.32, "N": 6.46, "O": 52.25}, "method": "One cell of this glass, which learned potentials quenched from the melt and DFT then relaxed. One cell's values scatter about the glass's. Springs kept the hot anions from pairing. So fast a quench leaves more disorder than a real glass has, and the composition may really crystallise or unmix. VASP then calculated the cells in r²SCAN+rVV10 at one k-point, without spin. A cell counts as relaxed if no force is over 0.15 eV/Å. A learned potential proposes how the ions follow a strain or a field, and directions in which it slides are pinned. That can leave one cell's modulus a fifth too high. The moduli are Voigt's averages, an upper bound. Neighbours are counted within 1.32 times the cation's usual distance to its three nearest anions, and their means are over the cations. The mean bond length averages each kind of bond's median. The formation energy is from the elements' crystals and molecules, whose runs had their own cutoff and k-meshes, with no correction. The electrons' responses are plain r²SCAN's. The spectrum is of independent electrons on a finer mesh, with the empty bands raised by HSE06's shift. Tauc's line is fitted where α is 30,000 to 200,000 per cm, and no gap is given where it ends well below the cells' lowest transitions. The index is at 633 nm, from ε∞ in a finite field, with that spectrum's dispersion.", "check_against_measurements": {"summary": "Against measurements on dense films and bulk glasses of oxides and oxynitrides, this method's mean error, and its root-mean-square error in a change, were: density 1% low and 5% (45 cases); Young's modulus 18% low and 21% (29 cases); index 1% high and 3% (34 cases); dielectric constant κ 3% low and 37% (76 cases); Tauc gap 13% low and 23% (31 cases, and 1 with no value). Over amorphous materials of all sorts, they were 1% high and 2% for 50 bond lengths, and 1% high and 13% for 53 coordination numbers. No formation energy or thermal conductivity was compared.", "properties": {"density": {"bar": "met", "least_change_taken_as_resolved": "12%"}, "Young's modulus": {"bar": "missed, with an error in a change of 21% (23% among films), against a bar of 11% and 64% for predicting no change", "least_change_taken_as_resolved": "26%"}, "refractive index": {"bar": "missed, with an error in a change of 4.1% among films, against a bar of 3.5% and 19% for predicting no change", "least_change_taken_as_resolved": "7%"}, "dielectric constant κ": {"bar": "missed, with an error in a change of 37% (45% among films), against a bar of 15% and 90% for predicting no change", "least_change_taken_as_resolved": "57%"}, "Tauc gap": {"bar": "missed, with an error in a change of 23%, against a bar of 9% and 39% for predicting no change", "least_change_taken_as_resolved": "26%"}, "mean bond length": {"bar": "missed, with an error in a change of 2.7% among films, against a bar of 2% and 22% for predicting no change", "least_change_taken_as_resolved": "4%"}, "mean coordination number": {"bar": "missed, with an error in a change of 13% (15% among films), against a bar of 10% and 69% for predicting no change", "least_change_taken_as_resolved": "17%"}}}, "atoms_in_the_cell": {"Al": 32, "La": 11, "N": 7, "O": 54}, "density_g_per_cm3": 4.206, "youngs_modulus_gpa": 113.408, "mean_coordination": 5.07, "mean_bond_length_angstrom": 2.066, "formation_energy_ev_per_atom": -3.134, "bulk_modulus_gpa": 90.421, "shear_modulus_gpa": 43.924, "failures": [], "structure_from_the_learned_potential": {"cubic_cell_side_angstrom": 10.998, "positions_angstrom": {"Al": [[7.625, 9.352, 0.027], [3.176, 10.963, 6.479], [0.583, 9.985, 6.549], [5.477, 9.91, 5.452], [7.716, 5.23, 4.641], [6.583, 0.209, 8.313], [0.623, 2.889, 8.258], [1.927, 8.749, 8.942], [0.881, 1.109, 4.268], [7.043, 7.472, 6.782], [9.018, 9.826, 6.969], [3.942, 0.886, 3.409], [8.735, 2.66, 1.039], [9.007, 1.7, 6.625], [2.378, 0.342, 9.196], [7.157, 3.101, 8.955], [5.148, 5.159, 6.127], [9.727, 4.503, 9.839], [5.269, 6.054, 2.89], [0.814, 5.037, 0.437], [9.506, 3.176, 4.075], [5.3, 8.073, 9.762], [0.364, 4.394, 5.508], [6.223, 3.28, 2.658], [4.97, 9.132, 1.604], [4.37, 2.604, 8.184], [10.664, 9.202, 4.138], [7.195, 8.158, 3.671], [8.482, 4.772, 6.959], [3.321, 6.783, 0.759], [2.333, 2.595, 10.469], [4.259, 7.984, 7.217]], "La": [[2.411, 5.58, 8.471], [1.693, 10.159, 1.561], [6.317, 1.846, 5.548], [8.506, 0.137, 3.013], [2.476, 3.942, 3.048], [9.803, 7.642, 9.307], [6.925, 5.565, 10.876], [9.729, 0.508, 9.74], [2.455, 7.388, 4.168], [9.953, 6.463, 2.388], [5.519, 0.821, 0.237]], "N": [[9.484, 4.708, 5.272], [8.519, 3.177, 10.262], [5.856, 1.798, 8.918], [8.108, 0.318, 7.385], [10.006, 5.784, 0.126], [6.997, 5.699, 6.288], [8.754, 1.724, 4.819]], "O": [[8.526, 8.182, 7.288], [7.126, 7.848, 10.274], [4.191, 0.459, 5.088], [4.987, 9.482, 10.803], [3.215, 1.065, 10.695], [9.98, 10.125, 5.56], [0.356, 2.872, 4.391], [0.45, 4.095, 9.59], [0.868, 5.393, 2.197], [1.637, 9.948, 10.183], [5.581, 7.863, 2.776], [10.499, 9.845, 8.031], [3.305, 1.175, 7.83], [4.775, 5.459, 4.442], [6.263, 4.588, 9.099], [1.553, 5.426, 4.775], [4.229, 10.657, 2.212], [5.919, 4.773, 1.837], [0.58, 8.299, 2.826], [5.84, 7.93, 7.989], [0.923, 8.644, 5.399], [1.503, 0.358, 5.745], [5.45, 10.571, 7.115], [4.753, 3.516, 6.689], [1.146, 1.635, 9.439], [6.512, 8.384, 5.333], [3.217, 8.392, 1.524], [3.554, 8.108, 8.84], [4.791, 6.708, 10.793], [9.591, 1.132, 1.006], [7.541, 6.412, 3.387], [1.119, 4.011, 7.034], [0.026, 10.841, 3.342], [3.247, 3.481, 9.255], [9.383, 9.355, 10.915], [7.235, 10.692, 9.918], [2.104, 10.047, 7.721], [6.851, 9.77, 1.571], [2.033, 6.158, 10.78], [9.216, 5.388, 8.394], [1.781, 3.489, 0.813], [7.944, 3.1, 7.287], [9.257, 3.698, 2.4], [4.768, 2.399, 3.113], [3.582, 5.934, 2.268], [3.957, 6.322, 6.79], [6.531, 10.772, 4.319], [2.25, 1.289, 3.145], [3.861, 9.049, 5.853], [0.948, 7.42, 8.496], [6.964, 3.719, 4.177], [7.105, 2.126, 1.663], [10.382, 1.925, 7.618], [8.918, 8.708, 3.526]]}}, "structure_relaxed_by_dft": {"cubic_cell_side_angstrom": 10.981, "positions_angstrom": {"Al": [[7.593, 9.256, 0.101], [3.18, 10.96, 6.472], [0.602, 9.972, 6.554], [5.494, 9.941, 5.425], [7.684, 5.292, 4.564], [6.598, 0.195, 8.356], [0.63, 2.889, 8.244], [1.919, 8.739, 8.957], [0.882, 1.135, 4.286], [7.017, 7.511, 6.676], [9.019, 9.809, 6.97], [3.946, 0.883, 3.4], [8.744, 2.626, 1.026], [9.003, 1.692, 6.639], [2.373, 0.342, 9.175], [7.168, 3.081, 8.934], [5.107, 5.177, 6.102], [9.701, 4.492, 9.786], [5.196, 6.006, 2.881], [0.782, 5.003, 0.403], [9.453, 3.204, 4.069], [5.334, 8.037, 9.742], [0.339, 4.422, 5.49], [6.222, 3.265, 2.636], [4.866, 9.03, 1.638], [4.373, 2.61, 8.205], [10.669, 9.177, 4.162], [7.142, 8.252, 3.45], [8.425, 4.788, 6.9], [3.287, 6.741, 0.726], [2.326, 2.582, 10.468], [4.247, 8.034, 7.222]], "La": [[2.413, 5.566, 8.425], [1.639, 10.167, 1.57], [6.296, 1.894, 5.551], [8.56, 0.142, 3.077], [2.436, 3.929, 3.039], [9.762, 7.608, 9.264], [6.932, 5.522, 10.868], [9.731, 0.459, 9.745], [2.51, 7.38, 4.189], [9.953, 6.533, 2.341], [5.495, 0.842, 0.259]], "N": [[9.442, 4.746, 5.228], [8.522, 3.15, 10.236], [5.858, 1.787, 8.94], [8.147, 0.322, 7.468], [9.954, 5.778, 0.086], [6.949, 5.724, 6.217], [8.757, 1.728, 4.835]], "O": [[8.509, 8.168, 7.235], [7.154, 7.785, 10.218], [4.189, 0.501, 5.09], [5.15, 9.429, 10.875], [3.218, 1.051, 10.685], [9.985, 10.134, 5.572], [0.343, 2.885, 4.401], [0.446, 4.09, 9.576], [0.831, 5.397, 2.154], [1.597, 9.959, 10.175], [5.349, 7.806, 2.876], [10.505, 9.795, 8.031], [3.322, 1.179, 7.829], [4.695, 5.35, 4.409], [6.267, 4.567, 9.077], [1.529, 5.442, 4.749], [4.236, 10.6, 2.234], [5.875, 4.746, 1.814], [0.627, 8.317, 2.841], [5.844, 7.929, 7.948], [0.944, 8.627, 5.412], [1.508, 0.378, 5.757], [5.502, 10.58, 7.102], [4.733, 3.549, 6.722], [1.156, 1.638, 9.423], [6.52, 8.439, 5.221], [3.146, 8.371, 1.431], [3.579, 8.151, 8.868], [4.789, 6.696, 10.785], [9.601, 1.094, 1.019], [7.478, 6.459, 3.279], [1.102, 4.026, 7.018], [0.051, 10.831, 3.369], [3.249, 3.482, 9.272], [9.36, 9.275, 10.917], [7.242, 10.674, 10.015], [2.115, 10.037, 7.728], [6.972, 9.348, 1.804], [2.026, 6.093, 10.719], [9.191, 5.367, 8.338], [1.745, 3.461, 0.823], [7.922, 3.104, 7.254], [9.24, 3.663, 2.379], [4.769, 2.379, 3.052], [3.522, 5.893, 2.234], [3.929, 6.387, 6.732], [6.512, 10.859, 4.287], [2.253, 1.297, 3.162], [3.856, 9.103, 5.859], [0.965, 7.398, 8.486], [6.991, 3.732, 4.132], [7.102, 2.104, 1.639], [10.384, 1.917, 7.609], [8.967, 8.689, 3.562]]}}, "run_times": ["melt and quench on the learned potential PET-MAD-S 1.6 (with VASP's single points, to correct its pressure), 6 runs (97 to 104 atoms): 4,636 to 6,565 s each on 4 vCPUs (AMD EPYC).", "r²SCAN+rVV10 relaxation in VASP, 6 runs (97 to 104 atoms): 419 to 1,112 s each on 16 vCPUs (AMD EPYC).", "r²SCAN response to a field in VASP, 4 runs (97 to 99 atoms): 1,559 to 2,172 s each on 16 vCPUs (AMD EPYC).", "r²SCAN+rVV10 force constants in VASP, 4 runs (97 to 99 atoms): 809 to 1,586 s each on 16 vCPUs (AMD EPYC).", "r²SCAN+rVV10 elastic constants in VASP, 6 runs (97 to 104 atoms): 802 to 1,456 s each on 16 vCPUs (AMD EPYC, Intel Xeon).", "HSE06 levels in VASP, 4 runs (97 to 99 atoms): 167 to 369 s each on 16 vCPUs (AMD EPYC).", "r²SCAN optical spectrum in VASP, 4 runs (97 to 99 atoms): 747 to 1,048 s each on 16 vCPUs (AMD EPYC)."]}